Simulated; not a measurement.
{"formula": "V6SiP", "space_group": "Pm-3", "property": "relaxed structure and formation energy", "method": {"name": "r²SCAN", "program": "dft", "known_error": "On alloys and other crystals with few anions or none in our tests, it missed measured formation enthalpies by 0.05 eV per atom and volumes by 1.5% on average. Its competing phases and elements may have used any of our builds. Put on one zero, their energies agreed within 0.13 meV per atom in nine of ten, but about one magnetic run in fifty ended in another state."}, "notes": ["A learned potential took the relaxation's first steps, and DFT finished it. No distortion of lower symmetry was looked for, except any that an order of spins or orbitals brings, so the crystal may be unstable against one.", "The hull is built from a list of measured and predicted phases of these elements, in the same method. Most of those were relaxed by a learned potential and then loosely by DFT, which in a few left the potential's cell as it was.", "In our tests the cohesive energies of 22 transition metals missed by 0.4 eV per atom on average, and a compound carries its elements' errors in proportion.", "The states at the Fermi level are averaged over about 0.1 eV.", "The formation energy is relative to bcc V, diamond Si and black P (measured enthalpies usually start from red P or else from white P, which lies higher).", "Our list of phases has no other structure of this formula, so none was compared."], "structure": {"cell": {"a": 4.64}, "sites": [["V", "6f", 0.2539, 0, 0.5], ["Si", "1a", 0, 0, 0], ["P", "1b", 0.5, 0.5, 0.5]], "relaxed_in": "r²SCAN", "before_relaxation": {"source": "a guess, made by putting other elements into a structure that a learned potential had relaxed, and scaling its cell", "space_group": "Pm-3", "cell": {"a": 4.667}, "sites": [["V", "6f", 0.2574, 0, 0.5], ["Si", "1a", 0, 0, 0], ["P", "1b", 0.5, 0.5, 0.5]]}}, "values": {"formation_energy_eV_per_atom": -0.616, "energy_above_hull_meV_per_atom": 6, "cohesive_energy_eV_per_atom": 5.13, "band_gap_eV": 0.0, "states_at_fermi_level_per_eV_per_atom": 1.14, "unenhanced_sommerfeld_coefficient_mJ_per_K2_per_mol_of_atoms": 2.68, "density_g_per_cm3": 6.06, "volume_Å3_per_atom": 12.49, "magnetic_order": "none", "dimensions_of_bonding": 3, "is_polar": false, "nearest_neighbours_Å": {"V–V": 2.28, "V–P": 2.59, "V–Si": 2.6}, "neighbours": {"V": "10 V (1 at 2.28, 1 at 2.36 and 8 at 2.84 Å), 2 P at 2.59 Å and 2 Si at 2.60 Å", "Si": "12 V at 2.60 Å [icosahedron]", "P": "12 V at 2.59 Å [PV₁₂ icosahedron]"}, "lowest_mixture_of_other_formulas": [{"formula": "V3P", "space_group": "P4_2/n", "share_of_atoms": 0.5, "formation_energy_eV_per_atom": -0.735, "structure_is_from": "the Materials Project"}, {"formula": "V3Si", "space_group": "Pm-3n", "share_of_atoms": 0.5, "formation_energy_eV_per_atom": -0.509, "structure_is_from": "the Materials Project"}], "energy_above_that_mixture_meV_per_atom": 6}, "notes_on_the_results": {"notes": ["No lower state came from starting with parallel or opposed spins."]}, "run_times": {"relaxation_and_ground_state": ["The learned potential PET-OMat, first guess at the structure, which DFT may not use (8 atoms): 8 s on 4 vCPUs (AMD EPYC).", "r²SCAN single point, 8 runs (8 atoms): from 6 s (432 k-points, light settings) to 21 s (432 k-points, spin-polarised, light settings) on 4 vCPUs (AMD EPYC), summing to 93 s.", "r²SCAN single point, 3 runs (16 atoms, spin-polarised, light settings): from 8 s (6×6×6 k-mesh) to 14 s (216 k-points) on 16 vCPUs (AMD EPYC), summing to 31 s.", "r²SCAN relaxation (8 atoms, 432 k-points, 7 steps): 15 s on 4 vCPUs (AMD EPYC).", "r²SCAN single point with band energies (8 atoms, 432 k-points, bands at 121 k-points): 14 s on 4 vCPUs (AMD EPYC).", "Together these used 17 vCPU-minutes."]}}